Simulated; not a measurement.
{"formula": "Nb2IrTe6", "space_group": "C2/m", "property": "Mössbauer parameters", "of": {"nucleus": "193Ir"}, "method": {"name": "r²SCAN+rVV10", "program": "dft", "known_error": "These runs use's own PAW data, which differ from the ground state's."}, "notes": ["Spin–orbit coupling is left out, which can move the gradients at and beside Ir and Te. In our tests it moved some heavy elements' by next to nothing, and Bi's in Bi₂Se₃ by over half."], "values": {"sites": {"Ir": {"isomer_shift_mm_per_s": -0.51, "quadrupole_splitting_mm_per_s": -1.98, "Vzz_1e21_V_per_m2": -12.3, "asymmetry": 0.49, "Vzz_axis": "at 67° to its shortest bond (to Te)"}}}, "structure": {"cell": {"a": 15.017, "b": 3.637, "c": 9.049, "beta": 104.22}, "sites": [["Ir", "2a", 0, 0, 0], ["Nb", "4i", 0.3162, 0, 0.6212], ["Te", "4i", 0.128, 0, 0.5708], ["Te", "4i", 0.1795, 0, 0.1305], ["Te", "4i", 0.4947, 0, 0.2085]], "relaxed_in": "r²SCAN+rVV10", "starting_structure": "a calculated one from the Alexandria database"}, "ground_state": {"method": "r²SCAN+rVV10", "program": "dft", "energy_above_hull_meV_per_atom": 88, "magnetic_order": "none"}, "notes_on_the_results": {"notes": ["The parameters are for atoms at rest. Velocities are for the γ ray of 73 keV. The splitting has the sign of eQVzz, for the ground level's tabulated quadrupole moment Q of +751 mb (Stone, IAEA, INDC(NDS)-0833, 2021).", "By Löwdin's projections in the DFT code, Ir's d orbitals hold 8.13 electrons, and dxy + dx²−y² − (dxz + dyz)/2 − dz² is −0.02, with z along the axis of Vzz. These counts move charge from anions to cations, so they compare only between sites with like neighbours, and to about 0.03 electron. A positive imbalance makes Vzz more positive, but uneven p orbitals, which aren't counted, often outweigh it.", "The isomer shift is against Ir metal, from the density at the nucleus by a straight line that is fitted to the measured shifts of 7 sites. So few sites make the known error itself unsure, and five of them are complex ions, which we calculated in salts of our own choice."]}, "run_times": {"this_property": ["r²SCAN+rVV10 single point with electric field gradients (9 atoms, 1,920 k-points): 49 s on 16 vCPUs (Intel Xeon).", "r²SCAN+rVV10 single point with electric field gradients on a coarser k-mesh as a check (9 atoms, 960 k-points): 2.3 min on 4 vCPUs (Intel Xeon).", "r²SCAN+rVV10 single point (9 atoms, 432 k-points): 14 s on 16 vCPUs (AMD EPYC).", "Together these used 26 vCPU-minutes."]}}